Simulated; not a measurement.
{"property": "hyperfine couplings of a paramagnetic defect, as ESR and ENDOR would see them", "host": "4H-SiC", "formula": "SiC", "defect": "Cd on a site of Si", "symbol": "Cd_Si", "charge": 1, "spin_S": "3/2", "lies_on": "the hexagonal site of Si", "method": "Every coupling is calculated by DFT, and not measured, in the plane-wave PAW program VASP 6.6.1 (a patched build), with the tensors as in Szász, Hornos, Marsman and Gali (Phys. Rev. B 88, 075202). Each is under its method's name: the screened hybrid HSE06; DD-PBE0, an unscreened hybrid with a share of 1/ε∞ = 0.151 of exact exchange (with ε∞ from r²SCAN in our DFT code); the meta-GGA r²SCAN; or the GGA PBEsol. With less exact exchange a trapped carrier tends to spread further. The cell has 160 sites, on r²SCAN's lattice from our DFT code, with the Γ point alone, a cutoff of 400 eV and the PAW files C, Cd_GW and Si_GW. The starting structure and the spin came from an earlier search over sites, shapes and spins, in r²SCAN and HSE06 in our DFT code. HSE06 relaxed it at that spin, aiming at forces under 0.05 eV/Å. Each method was then made self-consistent at that one structure and spin, from HSE06's orbitals. To show the one k-point's error, which is probably smaller in the hybrids, PBEsol was also run on a 2×2×2 Monkhorst–Pack mesh. The contact term includes VASP's perturbative term for the core's polarisation at C, which VASP finds with a GGA's potential in every method. It leaves out the frozen core's polarisation at Cd and Si. The calculation is scalar-relativistic, with no spin–orbit coupling, and so has no g shift and no orbital term. It has no vibrations either. Nuclear spins, moments and abundances are from EasySpin's table, after Stone (IAEA INDC(NDS)-0658 and 0650).", "lab_check": "For nuclei other than transition-metal guests' own, the method passed its check against 73 measured couplings of 45 centres: HSE06's median error in a coupling's size was 7%, with 65 within 30%. DD-PBE0's was 7%, r²SCAN's 10% and PBEsol's 19%. HSE06's median error in 16 measured quadrupole couplings' sizes was 8%, and 58 of 71 centres had the point group of their source's model. Signs weren't checked, and many of the measured values were read from abstracts or from others' tables. Another 8 measured centres have no finished calculation.", "known_error": "In tests in HSE06 on a few centres, the largest coupling of the atom with the most spin changed by up to 7% in a cell twice as large (5 centres, in SiC, AlN, Si₃N₄ and HfO₂), by up to 3% with a higher cutoff and finer grids (9 centres), and by under 1% when relaxed further (10). In the first two of those tests, weaker couplings changed by up to 11% and 6%. All of those were at the Γ point. For five more centres in smaller cells of InGaZnO₄, In₂O₃ and ZnO, three of them at a mean-value point, the higher cutoff and finer grids changed none by over 4%. In narrower gaps the spin reaches further, and the errors are larger: for Se⁺ in Si, in PBEsol, 512 sites on a mesh changed the nearest Si's coupling by about 20%, and a weaker one by over a factor of two. Each PAW file was tested on a few small radicals or free ions, against all-electron X2C in PySCF in the same functional, with the coupling's operator by our own code. Each isotope below has VASP's error in a for the worst test with s-like spin, and for the worst with pure p or d spin, whose a comes from polarisation alone, where there was such a test. Those errors are percentages of the all-electron HSE06 value, and a positive one lies on the side away from zero. With p or d spin, much of r²SCAN's and PBEsol's difference from HSE06 in a is this error in the core's treatment, so b and the atoms' spins compare the functionals more fairly. The field gradients weren't tested in that way. Quadrupole couplings of B, Zn, Ga, Ge and In may be somewhat off. Searching 47 defects again, with three times the random moves, found a state that was over 0.1 eV lower at 5 of their 154 stable charges (3%), all in oxides.", "definitions": "Couplings are for H = S·A·I, with the state's whole spin S, and include the sign of the isotope's magnetic moment. The isotropic part a is the contact term. The axial part b is half of the dipolar principal value of largest size, so an axial tensor has a + 2b along its axis and a − b across it. At g = 2, 28.0 MHz splits a line by 1 mT. Vzz is the electric field gradient's principal value of largest size, and η is |Vxx − Vyy|/|Vzz|. In the methods other than HSE06, b and Vzz are from the principal values whose axes lie nearest to HSE06's. An atom's spin is the net spin, in electrons, of all the space that is nearer to it than to any other atom, so a vacancy's is shared among its neighbours. The parts by angular momentum are those within its PAW sphere, which misses much of a diffuse orbital and can take in some of a neighbour's. Places are in Å from the defect's middle. They and the axes are in the Cartesian frame of the primitive cell below. A small v is a vacancy.", "notes": ["Another state, with Sz = 1/2, was relaxed too, and in HSE06 lies 0.20 eV above this one. That one has opposed spins, and so is a mixture of spin states, whose own energies usually lie further apart."], "structure_in_HSE06": {"in_words": "One Cd lies on a 4-fold site of Si, with 4 C at 2.17 to 2.18 Å.", "atoms_as_element_x_y_z_spin": ["Cd 0.00 0.00 0.00 0.23", "C 0.00 -2.05 -0.72 0.45", "C -1.77 1.02 -0.72 0.45", "C 1.78 1.03 -0.72 0.45", "C 0.00 0.00 2.18 0.46"]}, "spin_on_all_atoms_by_element": {"HSE06": {"C": 2.65, "Cd": 0.23, "Si": 0.13}, "DD-PBE0": {"C": 2.62, "Cd": 0.23, "Si": 0.16}, "r²SCAN": {"C": 2.67, "Cd": 0.21, "Si": 0.11}, "PBEsol": {"C": 2.55, "Cd": 0.21, "Si": 0.24}, "PBEsol on the mesh": {"C": 2.52, "Cd": 0.23, "Si": 0.25}}, "isotopes": {"¹¹¹Cd": {"I": "1/2", "γ/2π_MHz/T": -9.069, "natural_abundance_percent": 12.8, "tests_on_radicals": {"with s-like spin": {"all_electron_a_in_HSE06_MHz": -3658, "VASP's_error_percent": {"HSE06": -2, "r²SCAN": -4, "PBEsol": 2}}, "VASP's_error_in_b_in_HSE06_percent": 3}}, "¹³C": {"I": "1/2", "γ/2π_MHz/T": 10.708, "natural_abundance_percent": 1.07, "tests_on_radicals": {"with s-like spin": {"all_electron_a_in_HSE06_MHz": 288, "VASP's_error_percent": {"HSE06": 1, "r²SCAN": 9, "PBEsol": 5}}, "with pure p spin": {"all_electron_a_in_HSE06_MHz": 83.2, "VASP's_error_percent": {"HSE06": 5, "r²SCAN": 40, "PBEsol": 19}}, "VASP's_error_in_b_in_HSE06_percent": 3}}, "²⁹Si": {"I": "1/2", "γ/2π_MHz/T": -8.465, "natural_abundance_percent": 4.6832, "tests_on_radicals": {"with s-like spin": {"all_electron_a_in_HSE06_MHz": -416, "VASP's_error_percent": {"HSE06": 1, "r²SCAN": -5, "PBEsol": 2}}, "with pure p spin": {"all_electron_a_in_HSE06_MHz": -145, "VASP's_error_percent": {"HSE06": 3, "r²SCAN": -15, "PBEsol": 8}}, "VASP's_error_in_b_in_HSE06_percent": -1}}}, "about_the_shells": "No symmetry was imposed on the runs. The approximate point group has those of the crystal's operations that keep the nearby atoms within 0.07 Å (0.2 Å in a flexible network, if its bonds match), and the main spins and their couplings within 15%, in HSE06 or on a mesh if one was run. Spins and tensors are averaged over it, since the supercell and its k-point often have less symmetry than the defect. Where they split like nuclei by more than that, the group found is too low. A shell is the nuclei of one element that lie about as far from the defect's middle and whose principal values match within about 5% of the largest, by symmetry or by chance. Its values are their mean, and its place, neighbours and axis are those of one of them. Only the defect's own atoms, those with the most spin and the most strongly coupled are given, and none that lies nearly as close to the defect's image in the next cell. The values are for one frozen structure, whose spin can be gathered on fewer atoms than ESR finds. A real centre that hops or tunnels between like distortions shows their average, and one on another of the host's sites may differ.", "approximate_point_group": "C3v", "shells": [{"nucleus": "¹¹¹Cd", "count": 1, "role": "the defect's own", "place_Å": "0.00 0.00 0.00", "from_the_nearest_atom_with_the_most_spin_Å": 2.17, "neighbours": "4 C at 2.17 to 2.18 Å", "spin_on_each_atom": {"HSE06": 0.227, "DD-PBE0": 0.226, "r²SCAN": 0.215, "PBEsol": 0.211, "PBEsol on the mesh": 0.229}, "spin_in_its_sphere_in_HSE06": {"s": -0.035, "p": 0.22, "d": 0.087, "f": 0.009}, "isotropic_a_MHz": {"HSE06": 369, "DD-PBE0": 294, "r²SCAN": 312, "PBEsol": 126, "PBEsol on the mesh": 134}, "axial_b_MHz": {"HSE06": -0.66, "DD-PBE0": -0.35, "r²SCAN": -0.1, "PBEsol": 1.25, "PBEsol on the mesh": -0.43}, "principal_values_in_HSE06_MHz": [370, 370, 368]}, {"nucleus": "¹³C", "count": 4, "role": "the one with the most spin in HSE06", "place_Å": "0.00 0.00 2.18", "neighbours": "3 Si at 1.86 Å and 1 Cd at 2.18 Å", "spin_on_each_atom": {"HSE06": 0.457, "DD-PBE0": 0.427, "r²SCAN": 0.431, "PBEsol": 0.347, "PBEsol on the mesh": 0.368}, "spin_in_its_sphere_in_HSE06": {"s": 0.013, "p": 0.248}, "isotropic_a_MHz": {"HSE06": 11.4, "DD-PBE0": 9.73, "r²SCAN": 20.9, "PBEsol": 7.51, "PBEsol on the mesh": 8.32}, "core's_part_of_a_in_HSE06_MHz": -17.2, "axial_b_MHz": {"HSE06": 13.5, "DD-PBE0": 12.5, "r²SCAN": 13.0, "PBEsol": 9.34, "PBEsol on the mesh": 10.2}, "principal_values_in_HSE06_MHz": [38.3, -2.18, -1.92], "axis_of_b_in_HSE06": "0.00 0.00 1.00"}, {"nucleus": "²⁹Si", "count": 6, "place_Å": "3.13 0.00 0.01", "from_the_nearest_atom_with_the_most_spin_Å": 1.86, "neighbours": "4 C at 1.86 to 1.89 Å", "spin_on_each_atom": {"HSE06": 0.007, "DD-PBE0": 0.009, "r²SCAN": 0.006, "PBEsol": 0.014, "PBEsol on the mesh": 0.014}, "spin_in_its_sphere_in_HSE06": {"s": -0.003, "p": -0.004, "d": 0.01}, "isotropic_a_MHz": {"HSE06": 8.4, "DD-PBE0": 7.37, "r²SCAN": 7.46, "PBEsol": 4.87, "PBEsol on the mesh": 4.0}, "axial_b_MHz": {"HSE06": -0.38, "DD-PBE0": -0.4, "r²SCAN": -0.39, "PBEsol": -0.4, "PBEsol on the mesh": -0.37}, "principal_values_in_HSE06_MHz": [8.89, 8.65, 7.64], "axis_of_b_in_HSE06": "0.95 -0.29 0.12"}, {"nucleus": "¹³C", "count": 6, "place_Å": "-3.10 3.57 -0.63", "from_the_nearest_atom_with_the_most_spin_Å": 2.88, "neighbours": "4 Si at 1.88 to 1.89 Å", "spin_on_each_atom": {"HSE06": 0.058, "DD-PBE0": 0.061, "r²SCAN": 0.062, "PBEsol": 0.064, "PBEsol on the mesh": 0.058}, "spin_in_its_sphere_in_HSE06": {"s": 0.003, "p": 0.036}, "isotropic_a_MHz": {"HSE06": 3.61, "DD-PBE0": 3.22, "r²SCAN": 5.0, "PBEsol": 2.68, "PBEsol on the mesh": 3.94}, "core's_part_of_a_in_HSE06_MHz": -2.45, "axial_b_MHz": {"HSE06": 2.2, "DD-PBE0": 2.24, "r²SCAN": 2.29, "PBEsol": 2.14, "PBEsol on the mesh": 1.98}, "principal_values_in_HSE06_MHz": [8.01, 1.48, 1.34], "axis_of_b_in_HSE06": "-0.65 0.75 -0.14"}, {"nucleus": "²⁹Si", "count": 3, "place_Å": "1.57 0.91 2.56", "from_the_nearest_atom_with_the_most_spin_Å": 1.86, "neighbours": "4 C at 1.86 to 1.88 Å", "spin_on_each_atom": {"HSE06": 0.007, "DD-PBE0": 0.008, "r²SCAN": 0.005, "PBEsol": 0.012, "PBEsol on the mesh": 0.013}, "spin_in_its_sphere_in_HSE06": {"s": -0.003, "p": -0.004, "d": 0.009}, "isotropic_a_MHz": {"HSE06": 7.59, "DD-PBE0": 6.64, "r²SCAN": 6.77, "PBEsol": 4.21, "PBEsol on the mesh": 4.5}, "axial_b_MHz": {"HSE06": -0.33, "DD-PBE0": -0.35, "r²SCAN": -0.34, "PBEsol": -0.36, "PBEsol on the mesh": -0.42}, "principal_values_in_HSE06_MHz": [7.96, 7.88, 6.92], "axis_of_b_in_HSE06": "0.79 0.46 0.40"}, {"nucleus": "²⁹Si", "count": 3, "place_Å": "0.00 -1.80 -2.57", "from_the_nearest_atom_with_the_most_spin_Å": 1.86, "neighbours": "4 C at 1.86 to 1.88 Å", "spin_on_each_atom": {"HSE06": 0.006, "DD-PBE0": 0.007, "r²SCAN": 0.004, "PBEsol": 0.011, "PBEsol on the mesh": 0.012}, "spin_in_its_sphere_in_HSE06": {"s": -0.002, "p": -0.005, "d": 0.009}, "isotropic_a_MHz": {"HSE06": 7.08, "DD-PBE0": 6.25, "r²SCAN": 6.52, "PBEsol": 4.31, "PBEsol on the mesh": 4.29}, "axial_b_MHz": {"HSE06": -0.24, "DD-PBE0": -0.27, "r²SCAN": -0.26, "PBEsol": -0.27, "PBEsol on the mesh": -0.32}, "principal_values_in_HSE06_MHz": [7.44, 7.22, 6.6], "axis_of_b_in_HSE06": "0.00 0.20 0.98"}, {"nucleus": "¹³C", "count": 3, "place_Å": "1.55 0.89 4.45", "from_the_nearest_atom_with_the_most_spin_Å": 2.88, "neighbours": "4 Si at 1.88 to 1.89 Å", "spin_on_each_atom": {"HSE06": 0.045, "DD-PBE0": 0.047, "r²SCAN": 0.047, "PBEsol": 0.046, "PBEsol on the mesh": 0.047}, "spin_in_its_sphere_in_HSE06": {"s": 0.002, "p": 0.027}, "isotropic_a_MHz": {"HSE06": 3.83, "DD-PBE0": 3.4, "r²SCAN": 4.6, "PBEsol": 2.58, "PBEsol on the mesh": 2.81}, "core's_part_of_a_in_HSE06_MHz": -1.78, "axial_b_MHz": {"HSE06": 1.71, "DD-PBE0": 1.74, "r²SCAN": 1.78, "PBEsol": 1.62, "PBEsol on the mesh": 1.67}, "principal_values_in_HSE06_MHz": [7.25, 2.18, 2.06], "axis_of_b_in_HSE06": "0.28 0.16 0.95"}, {"nucleus": "¹³C", "count": 3, "place_Å": "0.00 -3.58 -3.17", "from_the_nearest_atom_with_the_most_spin_Å": 2.88, "neighbours": "4 Si at 1.88 to 1.89 Å", "spin_on_each_atom": {"HSE06": 0.043, "DD-PBE0": 0.045, "r²SCAN": 0.046, "PBEsol": 0.048, "PBEsol on the mesh": 0.051}, "spin_in_its_sphere_in_HSE06": {"s": 0.002, "p": 0.025}, "isotropic_a_MHz": {"HSE06": 3.38, "DD-PBE0": 3.01, "r²SCAN": 4.21, "PBEsol": 2.43, "PBEsol on the mesh": 3.0}, "core's_part_of_a_in_HSE06_MHz": -1.72, "axial_b_MHz": {"HSE06": 1.62, "DD-PBE0": 1.66, "r²SCAN": 1.71, "PBEsol": 1.6, "PBEsol on the mesh": 1.77}, "principal_values_in_HSE06_MHz": [6.62, 1.8, 1.72], "axis_of_b_in_HSE06": "0.00 0.81 0.59"}], "zero_field_splitting": {"about": "It's for H = D(Sz² − S(S+1)/3) + E(Sx² − Sy²), and has only the electrons' magnetic dipole interaction, in one spin-polarised determinant. That leaves out spin–orbit coupling, which matters beside heavier atoms, or where two spins share one atom or a diatomic. It isn't corrected for spin contamination, which can change it by tens of per cent. A D or an E under about 150 MHz can be wholly the supercell's, and where E is near D/3, D's sign means little. Unless symmetry makes it zero, a small E beside a large D is rough, and is given only as a bound. It missed its check against 8 measured centres in diamond, SiC and h-BN: HSE06's median error in D's size was 42%, with 6 too large, and PBEsol's was 23%.", "D_MHz": {"HSE06": 73, "DD-PBE0": 81, "r²SCAN": 93, "PBEsol": 102}, "size_of_E_MHz": {"HSE06": 0, "DD-PBE0": 0, "r²SCAN": 0, "PBEsol": 0}}, "agreement_between_methods": {"about": "Each is against HSE06. The overlap is 1 − Σ|s − s′|/Σ(|s| + |s′|) over all atoms, and is 1 where their spins are the same. The counts and the mean are over the shells above that have a principal value of 5 MHz or more in HSE06, and the mean is of the changes' sizes, in the principal value whose axis lies nearest to that of HSE06's largest.", "DD-PBE0": {"overlap_of_the_atoms'_spins": 0.96, "shells_with_the_same_sign_of_a": "8 of 8", "same_strongest_shell": true, "mean_change_in_the_largest_principal_value_percent": 10}, "r²SCAN": {"overlap_of_the_atoms'_spins": 0.96, "shells_with_the_same_sign_of_a": "8 of 8", "same_strongest_shell": true, "mean_change_in_the_largest_principal_value_percent": 14}, "PBEsol": {"overlap_of_the_atoms'_spins": 0.85, "shells_with_the_same_sign_of_a": "8 of 8", "same_strongest_shell": true, "mean_change_in_the_largest_principal_value_percent": 34}}, "host_crystal": {"space_group": "P6_3mc", "primitive_cell_Å": ["3.0779 0.0000 0.0000", "-1.5390 2.6655 0.0000", "0.0000 0.0000 10.0772"], "supercell_matrix": [[0, 4, 0], [2, -1, -1], [-5, -2, 0]], "nearest_image_Å": 12.3}, "run_times": ["a rough start in PBEsol or PBEsol+U, an HSE06 relaxation, and the couplings in HSE06 and then in the three other methods, and in PBEsol on a mesh, in VASP (160 atoms): 4,942 s on 16 vCPUs (AMD EPYC).", "a rough start in PBEsol or PBEsol+U and an HSE06 relaxation of the other state, in VASP (160 atoms): 1,936 s on 16 vCPUs (AMD EPYC)."]}